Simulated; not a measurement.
{"fragment": "cyclo[C(CH2CH3)CH2CH2CHCH]", "formula": "C7H11", "face": "IrAl(110)", "about": "Part of a network of reactions for the thermal atomic layer deposition of IrAl on itself. The slab was cut from the crystal at rev-vdW-DF2's lattice (a = 3.006 Å), and is 6.5 Å thick, with its lowest 50% of atoms held and Al and Ir outermost. In rev-vdW-DF2 it had the lowest surface energy, by only 1 to 3%, of 8 endings of 5 low-index faces that aren't polar, each in its smallest cell, at chemical potentials midway between those of the film's equilibria with its two neighbouring solids. In rev-vdW-DF2's tests of this slab with Cl, CO and an adatom, a finer k-mesh than the energies' moved an energy of adsorption by up to 0.04 eV (2.2%), a wider cell (where the site was the same) by 0.02 eV (1.0%), and more held layers by 0.08 eV (4.1%), where the percentages are of those energies' mean size.", "method": "Plane-wave PAW DFT. rev-vdW-DF2 made the structures and vibrations, from starts that learned potentials proposed, and r²SCAN+rVV10, optB88-vdW and RPBE are single points on those structures. optB88-vdW is close kin to rev-vdW-DF2, so their agreement shows little, and RPBE has no dispersion, so it binds large fragments too weakly. A star marks what is adsorbed. Each fragment is alone in its cell on a clean face, where a film that grows is crowded and rough. Energies are electronic, with no zero-point energy unless they say so. The slab is Al32Ir32, with its lowest 32 atoms held, in a cell of 1.02 nm² by 25 Å, with a dipole correction. Its k-mesh is 2×2 shifted for structures and 3×3 for energies, which are extrapolated from a Gaussian smearing of 0.2 eV. Each energy had a search for lower electronic states. rev-vdW-DF2's also tested for a magnet, and the other methods have spin only where it found one. Free molecules and solids were relaxed in rev-vdW-DF2 too, in cells and meshes of their own, and each method has one cutoff for them and the slab. Atoms count as bonded within 1.22 times the sum of their covalent radii plus 0.1 Å, and hollows of different stacking aren't told apart. Wavenumbers are with the slab held still, so by the reduced mass the stretch of a bond to one of its atoms is too low, by up to about half where that atom is much the lighter.", "search": "The learned potential PET-MAD relaxed 112 starts, which were made by docking it at random sites. It then tried 96 changes to the lowest. Another learned potential relaxed 144 more starts. DFT relaxed 5 of the proposed structures.", "known_errors": ["Against 9 binding energies of H, O and small molecules on Ru, Rh and Ir, derived from measurements, the mean absolute error was 0.33 eV (29% of the mean size) in rev-vdW-DF2, 0.49 (43%) in r²SCAN+rVV10, 0.33 (29%) in optB88-vdW and 0.29 (25%) in RPBE. In rev-vdW-DF2, all of them were too strong. RPBE's error is mostly that of NH₃ and two alkanes, which it binds too weakly or not at all. In rev-vdW-DF2, 7 differences between them of over 0.2 eV (0.61 on average) were 25% off, and 100% had the right sign. So rev-vdW-DF2 missed our pass mark (0.2 eV and 25%, with differences under 50% off and 85% right in sign). Trends between faces are barely tested. No measured case had a halogen, a precursor or a large ligand, or was on Mo or a compound.", "A random 75 early fragments were searched again, about three times as hard and from another seed. In rev-vdW-DF2 that found a state over 0.1 eV lower (3% of a mean formation energy) in 6 of them, by at most 0.8 eV. The larger ones among them had had about 50 to 65 starts on PET-MAD, where later ones have 112."], "first_starts_that_became_something_else_on_PET-MAD": {"cyclo[C(CH2CH3)CCHCH2CH2]* + H*": 6, "cyclo[C(CH2CH3)CCH2CH2CH2]*": 1}, "formation_energy_eV": {"reaction": "7 CH4(g) → cyclo[C(CH2CH3)CH2CH2CHCH]* + 8.5 H2(g)", "rev-vdW-DF2": 5.05, "r²SCAN+rVV10": 5.66, "optB88-vdW": 5.13, "RPBE": 7.46, "range": "2.41 eV, 41% of their mean size (0.61 eV without RPBE)", "signs": "agree"}, "in_rev-vdW-DF2": {"bonded": "C to 1 Ir (×3)", "bonds_to_the_slab_Å": {"C8–Ir(s)": [2.22], "C9–Ir(s)": [2.27], "C11–Ir(s)": [2.21]}, "own_bonds_Å": {"C1–C5": 1.52, "C5–C8": 1.54, "C8–C9": 1.51, "C9–C11": 1.44, "C11–C13": 1.52, "C8–C16": 1.56, "C13–C16": 1.55}, "bader_charge_e": -0.3, "bader_charges_e": {"C1": 0.01, "C5": 0.05, "C8": -0.09, "C9": -0.17, "C11": -0.1, "C13": 0.01, "C16": 0.01}, "work_function_eV": {"clean": 5.22, "with_it": 4.37}, "d_band_centre_of_the_bonded_atoms_when_clean_eV": -1.69, "largest_move_of_a_slab_atom_Å": 0.22, "wavenumbers_cm-1": "41 81 90 145 161 206 224 234 284 354 374 448 540 629 707 756 788 794 862 893 908 955 970 974 1019 1052 1070 1081 1123 1136 1194 1231 1247 1253 1297 1304 1335 1355 1417 1427 1434 1440 1446 2847 2861 2864 2906 2914 2941 2956 2967 2969 3005 3066", "poses_and_their_eV_above_it_on_the_structures_mesh": [["C to 1 Ir (×3)", 0.0], ["C to 1 Ir (×3)", 0.02], ["C to 1 Ir (×3)", 0.11]], "structure_Å": "C1 0.00 0.00 3.24; H2 0.78 -0.58 3.76; H3 -0.27 0.85 3.88; H4 0.45 0.40 2.32; C5 -1.23 -0.85 2.93; H6 -2.02 -0.22 2.48; H7 -1.65 -1.20 3.90; C8 -0.99 -2.10 2.08; C9 -2.25 -2.93 1.92; H10 -3.21 -2.47 2.19; C11 -2.01 -4.32 2.15; H12 -2.81 -4.96 2.52; C13 -0.62 -4.49 2.76; H14 0.01 -5.23 2.23; H15 -0.73 -4.89 3.78; C16 0.00 -3.07 2.79; H17 0.09 -2.75 3.84; H18 1.02 -3.05 2.39; Ir(s) -0.60 -1.70 -0.07; Ir(s) -2.30 -4.09 -0.03"}, "run_times": ["a search for a fragment's poses with the learned potential PET-MAD (82 atoms): 567 s on 16 vCPUs (AMD EPYC).", "relaxations with a learned potential, and not DFT (82 atoms): 17 s on one shared H100.", "rev-vdW-DF2 relaxation of a slab, 6 runs (64 to 82 atoms): 18 to 697 s each on 16 vCPUs (AMD EPYC, Intel Xeon).", "rev-vdW-DF2 single point on a slab, with a search for lower electronic states, 3 runs (64 to 82 atoms): 13 to 194 s each on 16 vCPUs (AMD EPYC).", "r²SCAN+rVV10 single point on a slab, with a search for lower electronic states, 2 runs (64 to 82 atoms): 79 to 226 s each on 16 vCPUs (AMD EPYC, Intel Xeon).", "optB88-vdW single point on a slab, with a search for lower electronic states, 2 runs (64 to 82 atoms): 30 to 118 s each on 16 vCPUs (AMD EPYC, Intel Xeon).", "RPBE single point on a slab, with a search for lower electronic states, 2 runs (64 to 82 atoms): 19 to 42 s each on 16 vCPUs (AMD EPYC, Intel Xeon).", "rev-vdW-DF2 force constants of an adsorbate by finite differences in the DFT code, 3 runs (82 atoms): 478 to 1,100 s each on 16 vCPUs (AMD EPYC, Intel Xeon)."]}